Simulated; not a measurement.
{"formula": "FrAgZrSe3", "space_group": "Cmcm", "property": "electric field gradients and quadrupole couplings", "method": {"name": "r²SCAN+rVV10", "program": "dft", "known_error": "In our tests on 74 crystals, 83 quadrupole couplings of various elements lay typically 10% from the measured ones, and within 25% four times in five, though small ones can be far off."}, "notes": ["The gradients are for atoms at rest. Vzz is the tensor's principal value of largest size. A coupling is the size of eQVzz/h, for the isotope's tabulated quadrupole moment Q (Stone, IAEA, INDC(NDS)-0833, 2021). A site's number counts its element's sites in the structure's order.", "We haven't compared a gradient at Fr with measurement, so the known error doesn't cover it.", "The values leave out spin–orbit coupling.", "The remaining notes are on the crystal's structure and ground state.", "Nearly all the compounds of Fr from which the hull is built are copies of like elements' compounds, so a missing competing phase is likelier than usual.", "r²SCAN+rVV10 puts Cu's and Ag's filled d levels too high, so such a compound's gap is typically 0.6 to 1.1 eV too narrow, and can close."], "structure": {"cell": {"a": 3.999, "b": 16.184, "c": 10.52}, "sites": [["Fr", "4c", 0, 0.2528, 0.25], ["Ag", "4c", 0, 0.5445, 0.25], ["Zr", "4a", 0, 0, 0], ["Se", "4c", 0, 0.941, 0.25], ["Se", "8f", 0, 0.3856, 0.5321]], "relaxed_in": "r²SCAN+rVV10", "starting_structure": "a guess, made by putting other elements into a structure that a learned potential had relaxed, and scaling its cell"}, "values": {"sites": {"Fr": {"Vzz_1e21_V_per_m2": 20.6, "asymmetry": 0.48}, "Ag": {"Vzz_1e21_V_per_m2": -1.88, "asymmetry": 0.28}, "Zr": {"Vzz_1e21_V_per_m2": 4.2, "asymmetry": 0.3, "Vzz_axis": "at 72° to its shortest bond (to Se)", "isotope": "91Zr", "quadrupole_coupling_size_MHz": 17.9, "highest_NQR_line_MHz": 5.28}, "Se1": {"Vzz_1e21_V_per_m2": -1.75, "asymmetry": 0.02}, "Se2": {"Vzz_1e21_V_per_m2": 6.74, "asymmetry": 0.58}}}, "ground_state": {"method": "r²SCAN+rVV10", "program": "dft", "energy_above_hull_meV_per_atom": 12, "magnetic_order": "none"}, "run_times": {"this_property": ["r²SCAN+rVV10 single point with electric field gradients (12 atoms, 120 k-points): 65 s on 4 vCPUs (Intel Xeon)."]}}